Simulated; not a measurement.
{"formula": "TiTa3Nb4", "space_group": "P4/mmm", "property": "optical response and colour of a metal", "method": {"name": "r²SCAN", "program": "dft", "known_error": "In our tests on 21 metals, its reflectance near 633 nm missed the measured one by 4 percentage points in the median, but by 19 to 28 in copper, TiN and AuAl₂, and in an earlier test by 38 in VN."}, "notes": ["The spectrum is that of independent particles, without local fields or spin–orbit coupling. The free electrons' damping isn't calculated, but taken as 0.1 eV. The transitions between bands are smeared by 0.1 eV, and their lifetimes, which would smooth peaks and dips, are left out.", "A reflectance is a flat surface's at normal incidence, and the colour is that of its mirror reflection in daylight. They and ε are means over polarisations. The film is free-standing and has that mean ε, and the sunlight is AM1.5G. The sphere is far smaller than the wavelength, and a value for a range is a mean over photon energy. The dip is the lowest clear local minimum from 390 to 750 nm, and its place is only rough.", "These are the figures of the magnetic order that is given, and can change much with that order. The plasma energy and colour can be far off if the moments are false.", "The lowest plasmon is taken as the first energy at which ε₁ rises through zero with an ε₂ under 2, or under 5 if that zero is sharp. The strongest peak of energy loss can lie far higher. Over 8 eV ε₁ often grazes zero, so the plasmon can be many eV wide, and another zero could have counted. Its energy hasn't been tested against measurement.", "The remaining notes are on the crystal's structure and ground state.", "r²SCAN can give a metal moments that are too large, or that the real one lacks, and can choose the wrong order."], "structure": {"cell": {"a": 4.671, "c": 6.588}, "sites": [["Ti", "1a", 0, 0, 0], ["Ta", "1b", 0, 0, 0.5], ["Ta", "1c", 0.5, 0.5, 0], ["Ta", "1d", 0.5, 0.5, 0.5], ["Nb", "4i", 0, 0.5, 0.2518]], "relaxed_in": "r²SCAN", "starting_structure": "a calculated one from the Alexandria database"}, "values": {"unscreened_plasma_energy_of_free_electrons_eV": 7.42, "polarisation_of_plasmon_and_onset": "none, as they are those of the mean ε", "lowest_plasmon_eV": 13.67, "interband_onset_eV": null, "reflectance_percent": {"450 nm": 49, "550 nm": 45, "633 nm": 53, "650 nm": 56}, "permittivity_at_633_nm": {"ε1": -3.8, "ε2": 12}, "dip_in_reflectance": {"wavelength_nm": 540, "reflectance_percent": 45}, "interband_ε2": {"0.5 eV": 65, "0.75 eV": 30, "1 eV": 18, "1.25 eV": 15, "1.5 eV": 13, "2 eV": 11, "3 eV": 18, "5 eV": 20}, "plasmonic_quality_−ε1/ε2_at_633_nm": 0.32, "colour_CIELAB": {"L*": 74, "a*": 5, "b*": -2, "C*": 5}, "sunlight_absorbed_by_an_opaque_piece_percent": 32, "daylight_through_a_10_nm_film_percent": 32, "width_of_hyperbolic_range_eV": 0.0, "absorption_of_a_small_sphere_in_water_um2_per_um3": {"400 to 700 nm": 16, "700 to 1350 nm": 4.2}, "mean_interband_ε2_from_800_to_2500_nm": 24}, "ground_state": {"method": "r²SCAN", "program": "dft", "energy_above_hull_meV_per_atom": 33, "magnetic_order": "ferromagnetic"}, "notes_on_the_results": {"notes": ["The mean ε₁ first rises through zero at 2.15 eV, but with an ε₂ of 13 that is too damped to count as a plasmon. The lowest zero that is sharp, or has little loss, is the plasmon at 13.67 eV.", "Up to 8 eV, the mean ε₂ of the transitions between bands has local peaks of 18 at 2.9 eV and 23 at 4.8 eV. It is already over 1 at 0.3 eV, the lowest energy that is looked at, so no onset is given. A clear window, in which it stays under 1 just above the plasmon, is looked for only where the plasmon lies under 5 eV.", "Between 0.5 and 5 eV, a small sphere of it in water absorbs with its most prominent peak at 3.84 eV, where its cross-section for each volume is 27 μm² per μm³ and ε is 1.6 + 13i. The sphere's plasmon needs ε₁ near −3.5 and a small ε₂.", "From 3.49 eV to 3.58 eV, ε₁ is negative for one polarisation and positive for another. But to count as hyperbolic it has to be larger in size than ε₂ in both, and no such range is 0.05 eV wide. Within that stretch it comes nearest at 3.54 eV, where ε is 0.21 + 14i across c and −0.19 + 14i along c."]}, "run_times": {"this_property": ["r²SCAN single point with independent-particle optics (8 atoms, 768 k-points, 384-point k-mesh for the optics, 139 bands, k·p interpolation between the k-points, spin-polarised): 2.8 min on 4 vCPUs (AMD EPYC)."]}}